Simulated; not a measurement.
{"formula": "RbSb", "space_group": "P2_12_12_1", "property": "an insulator's quasiparticle gap, as photoemission measures it", "method": {"name": "G₀W₀, starting from the crystal as relaxed in r²SCAN+rVV10", "program": "dft", "settings": {"start": "HSE06"}, "as_run": ["G₀W₀ from HSE06, by the DFT code, on the structure that r²SCAN+rVV10 relaxed in the DFT code, with the screening's full dependence on frequency and without spin–orbit coupling or phonons."], "by_quantity": ["band gap, least direct gap: G₀W₀ from HSE06"], "in_general": "One step of many-body perturbation theory corrects a starting functional's band edges for screened exchange and correlation. Excitons, phonons and spin–orbit coupling, which usually lower absorption edges, are left out. Started from r²SCAN it averaged 0.1 eV above 24 simple solids' measured gaps, and started from HSE06 0.3, scattering by 0.2. From r²SCAN, shallow filled d levels left gaps too narrow, by 1.4 eV in CuCl and 0.5 in ZnO, probably partly because our basis is incomplete. The DFT code calculates the quasiparticle levels. Our own scripts extrapolate them in plane waves and k-points, interpolate the corrections onto the crystal's denser bands, and for heavy atoms may estimate spin–orbit coupling from its effect in r²SCAN."}, "notes": ["G₀W₀ from HSE06, by the DFT code, on the structure that r²SCAN+rVV10 relaxed in the DFT code, with the screening's full dependence on frequency and without spin–orbit coupling or phonons."], "structure": {"cell": {"a": 7.188, "b": 7.288, "c": 12.781}, "sites": [["Rb", "4a", 0.0909, 0.101, 0.4177], ["Rb", "4a", 0.1756, 0.3388, 0.7844], ["Sb", "4a", 0.0891, 0.554, 0.533], ["Sb", "4a", 0.177, 0.1694, 0.1214]], "relaxed_in": "r²SCAN+rVV10", "starting_structure": "a measured one from the Crystallography Open Database"}, "values": {"band_gap_by_G₀W₀_from_HSE06_in_eV": 1.56, "least_direct_gap_by_G₀W₀_from_HSE06_in_eV": 1.56, "excess_of_the_least_direct_gap_over_the_band_gap_by_G₀W₀_from_HSE06_in_eV": 0}, "notes_on_the_results": {"notes": ["Band gap by G₀W₀: 1.56 eV, direct, at Γ.", "In HSE06, G₀W₀'s two edge states lie 1.13 eV apart. With bare exact exchange in place of HSE06's exchange and correlation they would lie 5.3 eV apart, so screening takes back 3.8 eV. The quasiparticles' weights Z are 0.75 at the top and 0.78 at the bottom.", "Convergence: 18 k-points, with the screening and the empty bands cut off at 100 eV, give an unconverged 1.55 eV. Extrapolating the mesh, from 8 and 18 points, changes that by 0.00 eV. Extrapolating the basis, by runs with harder PAW files and cutoffs of up to 260 eV on a coarser mesh, from r²SCAN, and by a remainder that is fitted to higher cutoffs in small cells, changes it by +0.02 eV. The numerical error is about ±0.05 eV, mostly from the basis.", "Spin–orbit coupling narrows r²SCAN's gap by 0.03 eV."], "on_the_method": {"caveats": ["The numerical error is about ±0.05 eV, mostly from the basis."], "uncertainty_of_the_calculation": {"band gap": "0.05 eV"}}}, "run_times": {"this_calculation": ["G₀W₀@HSE06 quasiparticle energies with their ground state (16 atoms, 8 k-points, 1,616 bands, 100 eV screening cutoff): 1.9 min on 16 vCPUs (AMD EPYC).", "G₀W₀@HSE06 quasiparticle energies with their ground state (16 atoms, 18 k-points, 1,616 bands, 100 eV screening cutoff): 4.7 min on 60 vCPUs (AMD EPYC).", "G₀W₀@r²SCAN quasiparticle energies with their ground state, 2 runs (16 atoms, 2 k-points): 56 s (1,616 bands, 100 eV screening cutoff) and 2.0 min (1,756 bands, 105 eV screening cutoff) on 4 vCPUs (Intel Xeon).", "G₀W₀@r²SCAN quasiparticle energies with their ground state (16 atoms, 2 k-points, 3,342 bands, 165 eV screening cutoff): 3.3 min on 16 vCPUs (Intel Xeon).", "G₀W₀@r²SCAN quasiparticle energies with their ground state (16 atoms, 2 k-points, 6,494 bands, 260 eV screening cutoff): 4.7 min on 60 vCPUs (AMD EPYC).", "r²SCAN+rVV10 single point with band energies (16 atoms, 36 k-points, bands at 7 k-points): 16 s on 16 vCPUs (Intel Xeon).", "r²SCAN single point, 2 runs (16 atoms): 29 s (18 k-points) and 45 s (72 k-points) on 4 vCPUs (Intel Xeon).", "r²SCAN single point with band energies (16 atoms, 36 k-points, bands at 72 k-points): 59 s on 16 vCPUs (Intel Xeon).", "r²SCAN single point with band energies, 2 runs (16 atoms, 36 k-points): 28 s (bands at 2 k-points) and 30 s (bands at 4 k-points) on 4 vCPUs (Intel Xeon).", "r²SCAN+SOC single point with band energies (16 atoms, 24 k-points, with a search for the band edges over many further k-points): 36 s on 16 vCPUs (AMD EPYC).", "Together these used 12 vCPU-hours."]}}